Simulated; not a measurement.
{"subject": "A step of wet etching: the Si–C bond of Si(OH)₃–CH₂CH₂SiH₃, attacked in water by F⁻, with 3 further water molecules", "context": "The cluster is a free molecule that stands for one site of SiC or SiCO, with no lattice to hold it. The etchant is met in ammonium fluoride and buffered HF. Clusters and etchants are crossed systematically, so this needn't be a workable etch, and one step's rate isn't a film's etch rate.", "cluster_smiles": "O[Si:1](O)(O)[CH2:2]C[SiH3]", "etchant_smiles": "[F-:3]", "numbered_atoms": "1 is the centre, 2 leaves it, and 3 or an atom like it attacks. Protons on N, O, S and halogens are free to move, so the names are of the starting forms.", "total_charge": -1, "method": {"search": "A learned potential (OrbMol-v2), with a correction for the solvent that we fitted to DFT, searched at random for the complexes, intermediates and saddles, with protons passing directly or by way of the other molecules. It kept only paths on which the named etchant breaks the named bond, though a water may bind the centre too, and which leave the cluster's other bonds whole. So an attack by another of the molecules, on another bond or on a capping group may be faster. Most of that search ran on a quicker network that we taught to copy the potential, which then refined the lowest. All structures are closed shells, so no path by way of radicals, or of the solid's own electrons and holes, was searched.", "structures_and_vibrations": "B3LYP-D4 in PySCF, in a C-PCM continuum of water with SMD's radii (but at least 2 Å for metals), then converged the lowest candidates, followed each saddle downhill to both its ends by relaxations in short steps, and gave the vibrations, by differences of its forces. Its basis is def2-SVP on H to F, and def2-TZVP on heavier atoms without the main groups' f functions, with diffuse functions on N, chalcogens and halogens. Every structure, vibration and energy here is from DFT or beyond. ", "energies": "Final energies are single points by PySCF, in the def2-TZVPD basis with density fitting, in SMD's continuum of water at 25 °C, with SMD18's radii for Br and I and at least 2 Å for each metal. Elements past Kr have def2's scalar-relativistic core potentials, and there is no other relativity, no spin–orbit coupling and no counterpoise correction. The second continuum is C-PCM, with 1.2 times the van der Waals radii (1.32 Å for H, and at least 2.4 Å for metals) and no surface tensions. The values in a vacuum are on the same structures. There most ions with two or more negative charges don't bind their last electrons, which only the basis holds in. CCSD(T) is a composite estimate of its basis limit in a vacuum, with ωB97M-V's solvation energy added: Hartree–Fock in quadruple zeta, MP2's correlation extrapolated from triple and quadruple zeta (both by PySCF), and Psi4's DLPNO-CCSD(T) less its local MP2 in triple zeta, with its normal cut-offs, but for a tight one on pairs and looser ones on triples. The bases are jun-cc-pV(n+d)Z for H, B to F and Al to Cl, cc-pwCVnZ for the d block, and aug-cc-pwCVnZ less its highest diffuse shell for the heavier p block, with core potentials from Cu on. The d block's outer cores and the heavier p block's d shells are correlated, and other cores are frozen. On 14 small reactions of ours, the local approximation was 0.014 eV (0.6% of their mean size) from canonical CCSD(T) on average, and at most 0.04 eV (3%), and bound every complex a little too weakly.", "charges_and_bond_orders": "Charges, Wiberg's bond orders (both in intrinsic atomic orbitals) and frontier levels are ωB97M-V's in SMD. Atoms are numbered by their lines in that point's own structure, and angles are in degrees.", "free_energies": "A free energy adds to each method's energy the zero-point and thermal terms of a rigid rotor and harmonic oscillator, with Grimme's free-rotor entropy for soft modes, at 1 mol/L. Each state is the lowest arrangement that was found for it, with no symmetry number or entropy of conformers, so values are for one bond. Changes of conformer and of hydrogen bonds, the moves of protons away from an intermediate's centre or within the reactants' and products' complexes, and a metal's uptake of water are all taken to be fast.", "barriers_and_rates": "The barrier is the largest rise in free energy along the path, from the separate reactants, their complex, or any intermediate that is reached before that rise's top. B3LYP-D4, with estimated thermal terms, judges which minima off the path are so reached. But where such a minimum seemed deep enough to raise the barrier, and its way in lay within about 30 kJ/mol of that top, ωB97M-V at 25 °C settles it for all methods. Every method's barrier is along the path that is lowest by ωB97M-V, which needn't be its own lowest. Rates are Eyring's, with no tunnelling or recrossing. The continuum is that of pure water at 25 °C at every temperature, which is a rough stand-in for a hot or concentrated bath, and its own entropy is counted in the energy. Bringing molecules together costs a gas's entropy here, so a barrier from the separate reactants probably grows too fast with temperature, by roughly 15 kJ/mol in 100 K, and these rates give no reliable activation energy."}, "known_errors": "These calculations missed their check against measurements, in every method. On 31 measured rates of molecules in water, ωB97M-V's barriers are 13 kJ/mol (17%) off on average, which is over a hundredfold in rate. It orders 49 of 53 clearly different pairs of molecules' rates rightly, but its differences are about as far off as the measured ones are large. Against 19 etch rates of Si, Ge and their compounds, each taken as one site's barrier, it's 27 kJ/mol (30%) off, and orders only 16 of 21 clear pairs rightly, so it doesn't predict selectivities. Its 22 activation energies are 30 kJ/mol (51%) too low on average. No molecule tested an oxidation, fluoride's attack on Si, or any bond of Si or Ge but Si–O, and nothing tested HfO₂, ZrO₂, a low-k film or any III–V compound but AlN. In our own tests, three new searches in place of the one, with an earlier and less thorough way of following them up, moved 102 barriers by 4 kJ/mol (6%) on average, 13 of them by over 10, and by at most 26. Converging and vibrating the structures again in a triple-zeta basis on every atom moved 21 smaller cases' barriers by 1.2 kJ/mol (1.4%) on average, and by at most 4. The forces leave out the grid's response. Adding it, on a finer grid, moved 34 structures' free energies by 0.3 kJ/mol on average (0.4% of a typical barrier), and by at most 3.", "separate_reactants": {"about": "The zero of every level is the cluster alone at 1 mol/L, and the etchant together with its waters at 1 mol/L, each in the continuum.", "cluster": {"centre": "Si2", "centre's_charge": 1.86, "centre's_neighbours": [{"atoms": "Si2–C5", "group": "CH₂(C), which leaves", "length_ang": 1.851, "bond_order": 0.76, "charge": -0.75}, {"atoms": "Si2–O1", "group": "OH", "length_ang": 1.649, "bond_order": 0.75, "charge": -0.91, "hydrogen_bonds_accepted": 0, "angle_from_the_leaving_atom": 113}, {"atoms": "Si2–O3", "group": "OH", "length_ang": 1.65, "bond_order": 0.74, "charge": -0.92, "hydrogen_bonds_accepted": 0, "angle_from_the_leaving_atom": 114}, {"atoms": "Si2–O4", "group": "OH", "length_ang": 1.65, "bond_order": 0.75, "charge": -0.92, "hydrogen_bonds_accepted": 0, "angle_from_the_leaving_atom": 106}], "highest_filled_eV": -9.964, "lowest_empty_eV": 0.711}, "etchant_with_its_waters": {"molecules": "F⁻ + 3 H₂O", "highest_filled_eV": -11.043, "imaginary_modes_counted_as_real_per_cm": ["44i"]}}, "mechanism": "associative: the centre takes a new group, and the bond breaks afterwards", "lowest_path_found": [{"point": "the reactants' complex", "molecules": "Si₂C₂H₁₀O₃ + F⁻ + 3 H₂O", "free_energy_at_25_C_kJ_per_mol": {"ωB97M-V": 14.8, "PBE0-D3(BJ)": 9.2, "r²SCAN-D4": 4.7, "LC-ωPBE-D3(BJ)": 18.6, "ωB97M-V in C-PCM": 5.9}, "energy_without_thermal_terms_by_ωB97M-V_kJ_per_mol": -59.5, "centre": "Si2", "centre's_charge": 1.82, "centre's_neighbours": [{"atoms": "Si2–C5", "group": "CH₂(C), which leaves", "length_ang": 1.855, "bond_order": 0.77, "charge": -0.73}, {"atoms": "Si2–O1", "group": "OH", "length_ang": 1.648, "bond_order": 0.76, "charge": -0.95, "hydrogen_bonds_accepted": 0, "angle_from_the_leaving_atom": 109}, {"atoms": "Si2–O3", "group": "OH", "length_ang": 1.648, "bond_order": 0.76, "charge": -0.95, "hydrogen_bonds_accepted": 0, "angle_from_the_leaving_atom": 108}, {"atoms": "Si2–O4", "group": "OH", "length_ang": 1.649, "bond_order": 0.76, "charge": -0.95, "hydrogen_bonds_accepted": 0, "angle_from_the_leaving_atom": 109}]}, {"point": "saddle 1", "what": "Between the two ends of its descents, Si2–F8 forms.", "unstable_mode_per_cm": "164i", "that_mode_mostly_changes": ["Si2–F8"], "free_energy_at_25_C_kJ_per_mol": {"ωB97M-V": 52.7, "PBE0-D3(BJ)": 58.8, "r²SCAN-D4": 52.6, "LC-ωPBE-D3(BJ)": 60.6, "ωB97M-V in C-PCM": 52.0}, "energy_without_thermal_terms_by_ωB97M-V_kJ_per_mol": -20.5, "centre": "Si2", "centre's_charge": 1.82, "centre's_neighbours": [{"atoms": "Si2–C5", "group": "CH₂(C), which leaves", "length_ang": 1.866, "bond_order": 0.75, "charge": -0.73}, {"atoms": "Si2–O1", "group": "OH", "length_ang": 1.699, "bond_order": 0.65, "charge": -0.9, "hydrogen_bonds_accepted": 1, "angle_from_the_leaving_atom": 100}, {"atoms": "Si2–O3", "group": "OH", "length_ang": 1.673, "bond_order": 0.7, "charge": -0.89, "hydrogen_bonds_accepted": 1, "angle_from_the_leaving_atom": 118}, {"atoms": "Si2–O4", "group": "OH", "length_ang": 1.663, "bond_order": 0.74, "charge": -0.92, "hydrogen_bonds_accepted": 0, "angle_from_the_leaving_atom": 118}, {"atoms": "Si2–F8", "group": "F", "length_ang": 2.268, "bond_order": 0.19, "charge": -0.72, "hydrogen_bonds_accepted": 1, "angle_from_the_leaving_atom": 85}]}, {"point": "intermediate 1", "what": "an adduct", "molecules": "Si₂C₂H₁₀O₃F⁻ + 3 H₂O", "free_energy_at_25_C_kJ_per_mol": {"ωB97M-V": 38.5, "PBE0-D3(BJ)": 45.6, "r²SCAN-D4": 38.1, "LC-ωPBE-D3(BJ)": 47.1, "ωB97M-V in C-PCM": 38.7}, "energy_without_thermal_terms_by_ωB97M-V_kJ_per_mol": -36.4, "centre": "Si2", "centre's_charge": 1.81, "centre's_neighbours": [{"atoms": "Si2–C5", "group": "CH₂(C), which leaves", "length_ang": 1.884, "bond_order": 0.73, "charge": -0.72}, {"atoms": "Si2–O1", "group": "OH", "length_ang": 1.756, "bond_order": 0.56, "charge": -0.91, "hydrogen_bonds_accepted": 1, "angle_from_the_leaving_atom": 94}, {"atoms": "Si2–O3", "group": "OH", "length_ang": 1.699, "bond_order": 0.67, "charge": -0.89, "hydrogen_bonds_accepted": 1, "angle_from_the_leaving_atom": 120}, {"atoms": "Si2–O4", "group": "OH", "length_ang": 1.688, "bond_order": 0.71, "charge": -0.92, "hydrogen_bonds_accepted": 0, "angle_from_the_leaving_atom": 121}, {"atoms": "Si2–F8", "group": "F", "length_ang": 1.856, "bond_order": 0.39, "charge": -0.65, "hydrogen_bonds_accepted": 1, "angle_from_the_leaving_atom": 89}], "imaginary_modes_counted_as_real_per_cm": ["24i"]}, {"point": "saddle 2", "what": "Between the two ends of its descents, Si2–C5 breaks and H12 moves from O1 to C5.", "unstable_mode_per_cm": "1190i", "that_mode_mostly_changes": ["C5–H12", "O1–H12"], "free_energy_at_25_C_kJ_per_mol": {"ωB97M-V": 166.2, "PBE0-D3(BJ)": 162.6, "r²SCAN-D4": 148.5, "LC-ωPBE-D3(BJ)": 181.0, "ωB97M-V in C-PCM": 161.9}, "energy_without_thermal_terms_by_ωB97M-V_kJ_per_mol": 99.1, "centre": "Si2", "centre's_charge": 1.91, "centre's_neighbours": [{"atoms": "Si2–C5", "group": "CH₂(C), which leaves", "length_ang": 2.502, "bond_order": 0.22, "charge": -0.76}, {"atoms": "Si2–O1", "group": "OH", "length_ang": 1.643, "bond_order": 0.74, "charge": -0.99, "hydrogen_bonds_accepted": 1, "angle_from_the_leaving_atom": 76}, {"atoms": "Si2–O3", "group": "OH", "length_ang": 1.665, "bond_order": 0.7, "charge": -0.88, "hydrogen_bonds_accepted": 1, "angle_from_the_leaving_atom": 87}, {"atoms": "Si2–O4", "group": "OH", "length_ang": 1.654, "bond_order": 0.73, "charge": -0.91, "hydrogen_bonds_accepted": 0, "angle_from_the_leaving_atom": 88}, {"atoms": "Si2–F8", "group": "F", "length_ang": 1.661, "bond_order": 0.54, "charge": -0.6, "hydrogen_bonds_accepted": 1, "angle_from_the_leaving_atom": 175}], "other_changing_bonds": [{"atoms": "O1–H12", "length_ang": 1.133, "bond_order": 0.5}, {"atoms": "C5–H12", "length_ang": 1.555, "bond_order": 0.29}]}, {"point": "the products' complex", "molecules": "SiH₂O₃F⁻ + SiC₂H₈ + 3 H₂O", "free_energy_at_25_C_kJ_per_mol": {"ωB97M-V": -61.8, "PBE0-D3(BJ)": -58.3, "r²SCAN-D4": -71.8, "LC-ωPBE-D3(BJ)": -51.6, "ωB97M-V in C-PCM": -63.2}, "energy_without_thermal_terms_by_ωB97M-V_kJ_per_mol": -134.5, "centre": "Si2", "centre's_charge": 1.92, "centre's_neighbours": [{"atoms": "Si2–C5", "group": "CH₃(C), which leaves", "length_ang": 5.283, "bond_order": 0, "charge": -0.47}, {"atoms": "Si2–O1", "group": "O", "length_ang": 1.576, "bond_order": 0.99, "charge": -1.09, "hydrogen_bonds_accepted": 2}, {"atoms": "Si2–O3", "group": "OH", "length_ang": 1.639, "bond_order": 0.74, "charge": -0.95, "hydrogen_bonds_accepted": 0}, {"atoms": "Si2–O4", "group": "OH", "length_ang": 1.655, "bond_order": 0.71, "charge": -0.93, "hydrogen_bonds_accepted": 0}, {"atoms": "Si2–F8", "group": "F", "length_ang": 1.634, "bond_order": 0.58, "charge": -0.61, "hydrogen_bonds_accepted": 0}]}], "barrier": {"at_25_C_kJ_per_mol": {"ωB97M-V": 166.2, "PBE0-D3(BJ)": 162.6, "r²SCAN-D4": 148.5, "LC-ωPBE-D3(BJ)": 181.0, "ωB97M-V in C-PCM": 161.9}, "range_over_the_methods_kJ_per_mol": 32.5, "that_range_as_percent_of_ωB97M-V's_barrier": 20, "by_ωB97M-V_it_runs": "from the separate reactants to saddle 2", "its_parts_by_ωB97M-V_kJ_per_mol": {"energy_in_a_vacuum": 8.9, "the_continuum": 90.2, "zero_point_energy": 5.6, "thermal_enthalpy": -5.1, "minus_T_times_entropy": 66.7}, "the_same_rise_by_the_structures'_B3LYP-D4_kJ_per_mol": 190.4}, "rates": [{"celsius": 25, "barrier_by_ωB97M-V_kJ_per_mol": 166.2, "log10_of_the_rate_per_second_with_1_mol_per_L_of_etchant": {"ωB97M-V": -16.3, "PBE0-D3(BJ)": -15.7, "r²SCAN-D4": -13.2, "LC-ωPBE-D3(BJ)": -18.9, "ωB97M-V in C-PCM": -15.6}, "log10_of_the_dilute_rate_constant_from_the_separate_reactants_by_ωB97M-V_L_per_mol_s": -16.3}, {"celsius": 80, "barrier_by_ωB97M-V_kJ_per_mol": 178.1, "log10_of_the_rate_per_second_with_1_mol_per_L_of_etchant": {"ωB97M-V": -13.5, "PBE0-D3(BJ)": -12.9, "r²SCAN-D4": -10.9, "LC-ωPBE-D3(BJ)": -15.7, "ωB97M-V in C-PCM": -12.8}}], "net_reaction": {"about": "That bond's reaction with the neutral reagent, between separate molecules in the continuum with no explicit water, each at 1 mol/L but for water, which is pure. Against eight measured equilibria, ωB97M-V's net reactions are 28 kJ/mol (109%) too favourable for the four in which HF replaces a borate's OH, and 6 (47%) off on average for the rest. Against the NBS tables (Wagman et al., J. Phys. Chem. Ref. Data 11, Suppl. 2, 1982), ωB97M-V in SMD hydrates a lone HF 14 kJ/mol (43%) too weakly, and a water 4 kJ/mol (16%) too strongly, which by itself makes the side with HF too high.", "smiles": "F + O[Si](O)(O)CC[SiH3] >> CC[SiH3] + O[Si](O)(O)F", "free_energy_at_25_C_kJ_per_mol": {"ωB97M-V": -142.5, "PBE0-D3(BJ)": -135.5, "r²SCAN-D4": -149.1, "LC-ωPBE-D3(BJ)": -135.8, "CCSD(T)": -144.1, "ωB97M-V in C-PCM": -146.5}, "energy_without_thermal_terms_by_ωB97M-V_kJ_per_mol": -135.1}, "other_saddles_or_held_points": {"about": "These are the structures' own B3LYP-D4 energies, with no thermal terms, above the reactants' complex. None is on the paths above.", "list": [{"between": ["the products' complex", "an intermediate with the bond broken and nothing in its place"], "is_a_saddle": true, "energy_kJ_per_mol": 133.3, "changing_bonds_ang": ["Si–F 3.15"]}, {"between": ["the products' complex", "an intermediate with the bond broken and nothing in its place"], "is_a_saddle": true, "energy_kJ_per_mol": 146.2, "changing_bonds_ang": ["Si–F 2.98", "F–H 1.01", "O–H 1.43"]}, {"between": ["the reactants' complex", "an intermediate with the bond broken and nothing in its place"], "is_a_saddle": true, "energy_kJ_per_mol": 200.7, "changing_bonds_ang": ["Si–C 2.10", "C–H 1.27", "F–H 1.35"]}, {"between": ["the reactants' complex", "an intermediate with the bond broken and nothing in its place"], "is_a_saddle": true, "energy_kJ_per_mol": 206.8, "changing_bonds_ang": ["Si–C 2.13", "C–H 1.25", "F–H 1.60"]}]}, "starts_in_the_search": 7539, "series": ["Si(OH)₃ bound to a bridging C, in which what changes is the group that leaves", "Si(OH)₃–CH₂CH₂SiH₃ with each etchant"], "structures_ang": {"the separate cluster": ["O -1.854 1.642 1.897", "Si -0.856 1.400 0.607", "O 0.334 2.491 0.941", "O -1.606 1.749 -0.821", "C -0.248 -0.343 0.462", "C 0.759 -0.572 -0.691", "Si 1.381 -2.340 -0.791", "H -2.669 1.120 1.948", "H 1.064 2.581 0.310", "H -1.974 2.636 -0.953", "H -1.127 -1.002 0.342", "H 0.203 -0.617 1.432", "H 1.636 0.091 -0.582", "H 0.302 -0.316 -1.662", "H 0.245 -3.281 -0.992", "H 2.072 -2.723 0.470", "H 2.336 -2.516 -1.918"], "the reactants' complex": ["O -0.482 1.247 -0.442", "Si -0.309 -0.312 0.063", "O -1.135 -0.557 1.468", "O 1.287 -0.669 0.268", "C -1.009 -1.441 -1.232", "C -0.422 -1.237 -2.648", "Si -1.151 -2.397 -3.927", "F 1.317 2.317 3.077", "O 2.877 1.224 1.344", "O 0.052 0.185 3.770", "O -0.428 3.205 1.408", "H -0.477 1.971 0.241", "H -0.695 -0.304 2.324", "H 1.883 0.033 0.644", "H -2.105 -1.302 -1.246", "H -0.845 -2.480 -0.895", "H -0.589 -0.201 -2.992", "H 0.672 -1.380 -2.641", "H -0.559 -2.170 -5.274", "H -2.623 -2.205 -4.032", "H -0.906 -3.816 -3.549", "H 3.106 1.902 0.691", "H 2.301 1.691 2.019", "H 0.711 -0.466 4.053", "H 0.575 1.008 3.539", "H -1.275 3.263 1.875", "H 0.232 2.891 2.094"], "saddle 1": ["O 1.181 0.567 -2.202", "Si 1.168 1.056 -0.576", "O -0.093 2.151 -0.663", "O 2.695 1.708 -0.485", "C 0.855 -0.585 0.257", "C -0.622 -0.834 0.636", "Si -0.923 -2.534 1.366", "F 1.145 1.919 1.521", "O -2.382 1.340 -2.085", "O 0.686 0.725 3.754", "O -0.956 -0.932 -3.068", "H 1.290 1.271 -2.858", "H -1.069 -1.657 -2.434", "H -0.216 2.563 0.209", "H 1.200 -1.371 -0.438", "H 1.494 -0.662 1.150", "H -1.276 -0.729 -0.246", "H -0.971 -0.079 1.360", "H -0.110 -2.734 2.597", "H -2.355 -2.730 1.724", "H -0.542 -3.597 0.396", "H 2.824 2.092 0.399", "H -1.628 1.679 -1.555", "H 0.850 1.169 2.871", "H -0.078 0.150 3.601", "H -0.144 -0.458 -2.762", "H -2.024 0.513 -2.472"], "intermediate 1": ["O 1.153 0.629 -2.087", "Si 1.118 1.153 -0.411", "O -0.177 2.208 -0.721", "O 2.688 1.766 -0.506", "C 0.790 -0.575 0.263", "C -0.677 -0.793 0.704", "Si -1.003 -2.517 1.358", "F 1.071 1.814 1.322", "O -2.320 1.273 -2.231", "O 0.826 0.678 3.729", "O -0.787 -1.012 -2.969", "H 1.233 1.351 -2.728", "H -0.902 -1.696 -2.293", "H -0.445 2.705 0.065", "H 1.060 -1.321 -0.503", "H 1.463 -0.755 1.118", "H -1.369 -0.615 -0.136", "H -0.962 -0.069 1.487", "H -0.137 -2.810 2.534", "H -2.420 -2.695 1.781", "H -0.706 -3.540 0.317", "H 2.968 2.184 0.321", "H -1.592 1.650 -1.685", "H 0.902 1.060 2.824", "H 0.196 -0.050 3.631", "H -0.033 -0.450 -2.635", "H -1.938 0.426 -2.545"], "saddle 2": ["O -0.705 -1.717 0.158", "Si -1.070 -0.830 -1.177", "O 0.023 0.284 -1.754", "O -2.649 -0.600 -1.610", "C -1.446 0.743 0.733", "C -0.227 1.302 1.504", "Si -0.583 2.916 2.385", "F -0.753 -1.954 -2.358", "O 1.896 -1.999 0.908", "O 1.905 -2.778 -3.031", "O 2.695 -0.641 -1.379", "H -1.033 -0.754 0.657", "H 0.018 1.141 -1.304", "H -3.146 0.015 -1.054", "H -1.812 1.502 0.015", "H -2.295 0.576 1.424", "H 0.135 0.572 2.252", "H 0.630 1.466 0.825", "H 0.590 3.464 3.129", "H -1.689 2.744 3.369", "H -1.016 3.958 1.411", "H 1.979 -1.478 1.720", "H 0.938 -1.926 0.657", "H 2.303 -2.062 -2.485", "H 0.950 -2.635 -2.905", "H 1.834 -0.214 -1.572", "H 2.530 -1.092 -0.517"], "the products' complex": ["O 0.765 -1.969 -0.895", "Si 1.068 -1.050 -2.139", "O -0.062 0.086 -2.483", "O 2.545 -0.301 -2.144", "C -1.123 1.008 2.206", "C 0.148 0.959 1.346", "Si 0.431 2.480 0.288", "F 1.220 -1.942 -3.499", "O -2.453 -0.044 -1.216", "O -1.564 -2.123 0.262", "O 2.391 -1.986 1.196", "H -2.027 1.118 1.584", "H -0.939 0.047 -2.021", "H 2.681 0.401 -1.491", "H -1.105 1.856 2.910", "H -1.241 0.086 2.799", "H 1.041 0.831 1.983", "H 0.126 0.085 0.675", "H 0.627 3.688 1.138", "H -0.728 2.747 -0.604", "H 1.646 2.317 -0.557", "H -2.556 0.723 -0.632", "H -2.236 -0.803 -0.612", "H -0.659 -2.103 -0.192", "H -1.960 -2.970 0.009", "H 2.181 -1.177 1.685", "H 1.781 -1.962 0.401"]}, "run_times": ["search by a learned potential (OrbMol-v2) plus a model of solvation (27 atoms): 685 s on 32 vCPUs (AMD EPYC).", "convergence of saddles, with the descents to their ends, by B3LYP-D4 in C-PCM water, in PySCF, 7 runs (27 atoms): 185 to 1,393 s each on 8 vCPUs (AMD EPYC, Intel Xeon).", "relaxation of the lowest candidates by B3LYP-D4 in C-PCM water, in PySCF, 4 runs (27 atoms): 44 to 493 s each on 8 vCPUs (AMD EPYC, Intel Xeon).", "vibrations by B3LYP-D4 in C-PCM water, in PySCF, 6 runs (17 to 27 atoms): 148 to 1,013 s each on 16 vCPUs (AMD EPYC, Intel Xeon).", "def2-TZVPD single points in PySCF, in four functionals in SMD water, and in ωB97M-V also in C-PCM and a vacuum, 12 runs (2 to 27 atoms): 11 to 1,186 s each on 4 vCPUs (AMD EPYC, Intel Xeon).", "search by a learned potential (OrbMol-v2) plus a model of solvation, 3 runs (10 to 17 atoms): 21 to 190 s each on 16 vCPUs (AMD EPYC, Intel Xeon).", "relaxation of the lowest candidates by B3LYP-D4 in C-PCM water, in PySCF, 5 runs (2 to 17 atoms): 12 to 257 s each on 4 vCPUs (AMD EPYC, Intel Xeon).", "vibrations by B3LYP-D4 in C-PCM water, in PySCF, 4 runs (2 to 11 atoms): 7 to 139 s each on 4 vCPUs (AMD EPYC, Intel Xeon).", "search by a learned potential (OrbMol-v2) plus a model of solvation, 2 runs (2 to 8 atoms): 11 to 142 s each on 4 vCPUs (AMD EPYC)."]}